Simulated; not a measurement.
{"formula": "Rb2PdCl6", "space_group": "Fm-3m", "property": "surface energy and band edges", "of": {"face": "(3 3 1)", "termination": "2 Cl, with RbCl at 1.06 Å beneath it as cut"}, "method": {"name": "r²SCAN+rVV10 on a slab, with HSE06 for the band edges that are marked so", "program": "dft", "known_error": "In our tests on ten faces, ionisation energies were on average 0.4 eV off in HSE06 and 0.8 in r²SCAN, and up to 1.1 and 1.7 too low (MgO), and seven faces' affinities 0.3 and 0.4 eV off on average, and up to 0.9 and 1.2; the surface energy is untested."}, "notes": ["The band edges are the crystal's own, and leave out the face's states in the gap.", "The cut isn't flat, but goes round some atoms.", "The cut breaks 17.2 Rb–Cl (3.46 Å) bonds per nm², for the two new faces together.", "The slab is bare and stoichiometric. A learned potential (PET-OMat) chose its cut and starting positions, from which r²SCAN+rVV10 relaxed it, with its middle held. A reconstruction may have been missed.", "The remaining notes are on the crystal's structure and ground state.", "In our tests on compounds of Rh, Ir, Pd, Pt or Au with oxygen or a halogen, the gap in r²SCAN+rVV10 was typically 30 to 50% narrower than HSE06's, which may itself be too wide."], "values": {"surface_energy_J_per_m2": 0.23, "ionisation_energy_eV": 7.42, "electron_affinity_eV": 6.1, "ionisation_energy_hse06_eV": 8.04, "electron_affinity_hse06_eV": 5.77, "gap_at_face_eV": 1.09, "filled_surface_states_above_valence_top_eV": 0.23, "tensile_surface_stress_averaged_over_directions_N_per_m": 0.0, "outer_atoms_move_out_from_slab_middle_A": {"Cl": -0.04}}, "structure": {"cell": {"a": 9.789}, "sites": [["Rb", "8c", 0.25, 0.25, 0.25], ["Pd", "4a", 0, 0, 0], ["Cl", "24e", 0.238, 0, 0]], "relaxed_in": "r²SCAN+rVV10", "starting_structure": "a calculated one from the Materials Project", "slab": {"atoms": 72, "thickness_A": 18.0, "surface_cell": {"a": 6.92, "b": 15.48, "gamma": 77.1}}}, "ground_state": {"method": "r²SCAN+rVV10", "program": "dft", "energy_above_hull_meV_per_atom": 0, "magnetic_order": "none"}, "run_times": {"this_property": ["The learned potential PET-OMat, first guess at the structure, which DFT may not use (9 atoms): 9 s on 4 vCPUs (Intel Xeon).", "The learned potential PET-OMat, screening and relaxations of candidate slabs, 3 runs (at most 128 atoms): from 29 s (1 face) to 4.0 min (8 faces) on 16 vCPUs (AMD EPYC), summing to 5.3 min.", "r²SCAN+rVV10 relaxation in a fixed cell, 6 runs (cell with vacuum): from 7 s (36 atoms, 9 k-points, 2 steps) to 38 s (45 atoms, 9 k-points, 4 steps) on 16 vCPUs, summing to 2.3 min.", "r²SCAN+rVV10 single point, 8 runs: from 8 s (9 atoms, 45 k-points) to 36 s (27 atoms, 9 k-points, cell with vacuum) on 4 vCPUs (Intel Xeon), summing to 3.1 min.", "r²SCAN+rVV10 single point, 4 runs (cell with vacuum): from 18 s (45 atoms, 9 k-points) to 62 s (72 atoms, 9 k-points) on 16 vCPUs, summing to 2.1 min.", "r²SCAN+rVV10 single point with band energies, 3 runs (9 k-points, cell with vacuum): from 14 s (36 atoms, bands at 7 k-points) to 92 s (72 atoms, bands at 15 k-points) on 16 vCPUs (Intel Xeon), summing to 2.7 min.", "r²SCAN+rVV10 single point with band energies, 2 runs (9 atoms, bands at 1 k-point): 6 s (3×3×3 k-mesh) and 7 s (4×4×4 k-mesh) on 4 vCPUs (Intel Xeon).", "HSE06 single point (9 atoms, 4×4×4 k-mesh): 11 s on 16 vCPUs (AMD EPYC).", "HSE06 single point, 3 runs (cell with vacuum): from 31 s (27 atoms, 4 k-points) to 69 s (45 atoms, 2 k-points) on 16 vCPUs (Intel Xeon), summing to 2.4 min.", "Together these used 4.3 vCPU-hours.", "These runs were for 3 cuts of its faces together."]}}